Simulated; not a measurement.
{"formula": "Ni2Ge", "space_group": "P2_1/m", "property": "orbital make-up of the electronic states", "method": {"name": "r²SCAN, with Löwdin's projections of the states", "program": "our DFT code", "known_error": "In our tests on 61 crystals, our DFT code and VASP agreed within 0.05 eV on a centre and 1 point on a share nine times in ten, but another choice of orbitals often changes a share by 10 to 60% of itself, and typically moves a centre by 0.1 eV, or by 0.3 for an early metal's d and 0.7 for a metal's p."}, "notes": ["Our DFT code projects the states on free atoms' orbitals, made orthogonal by Löwdin's method, and our own script averages over energy, so counts and shares are approximate.", "A shell's centre is the mean energy of the middle 80% of its filled states, over all its element's atoms, and its marks are the means around their 10% and 90% points. Its count includes its share of the bonds, so a formally empty shell has one too.", "Energies are from the Fermi level, and states are counted down to −12 eV, or −17 for Ge 4s and Ge 4p. A shell may have gaps between its marks, so its centre is a mean and needn't be a level. Weight in a distant band can pull a mark far out, and the centre too.", "Densities of states are of both spins, and are converged to about 5%, except beside narrow peaks and in dips. Those at the Fermi level are averaged over about 0.1 eV, so beside a steep edge they take in its tail.", "The rest of the states lies in shells that aren't named, such as most elements' outer s, or in no orbital, as between the atoms. Most metals' empty p shells aren't projected on, so their neighbours' counts and shares take in part of that weight."], "caution": "The crystal's structure or ground state is in some doubt; see the notes after the results.", "values": {"filled_shells": {"Ni 3d": {"electrons_per_atom": 8.9, "centre_eV": -2.11, "lower_mark_eV": -4.0, "upper_mark_eV": -0.9}, "Ge 4s": {"electrons_per_atom": 1.5, "centre_eV": -9.69, "lower_mark_eV": -11.6, "upper_mark_eV": -4.2}, "Ge 4p": {"electrons_per_atom": 3.1, "centre_eV": -4.45, "lower_mark_eV": -7.1, "upper_mark_eV": -1.7}}, "states_at_the_fermi_level_per_eV_per_atom": 0.35, "mean_states_per_eV_per_atom_in_ranges_from_the_fermi_level": {"−1.5 to 0 eV": 1.44, "−0.3 to 0 eV": 0.29, "0 to 0.3 eV": 0.38, "0 to 1.5 eV": 0.41}, "shares_at_the_fermi_level_percent": {"Ni 3d": 71, "Ge 4p": 19, "Ge 4s": 4, "the rest": 6}, "states_at_the_fermi_level_per_eV_per_atom_of_its_element": {"Ni 3d": 0.38, "Ge 4s": 0.046, "Ge 4p": 0.2}}, "structure": {"cell": {"a": 3.558, "b": 3.453, "c": 5.884, "beta": 96.21}, "sites": [["Ni", "2e", 0.1812, 0.25, 0.1549], ["Ni", "2e", 0.7486, 0.25, 0.5035], ["Ge", "2e", 0.2978, 0.25, 0.7739]], "relaxed_in": "r²SCAN", "starting_structure": "a calculated one from the Alexandria database"}, "ground_state": {"method": "r²SCAN", "program": "our DFT code", "energy_above_hull_meV_per_atom": 24, "magnetic_order": "none"}, "notes_on_the_results": {"notes": ["Within 1.5 eV of the Fermi level the density of states, per eV and atom and averaged over about 0.1 eV, is highest (2.82) at the lower end of that range. Within 1.5 eV of the Fermi level it is lowest (0.28) at −0.15 eV.", "The remaining notes are on the crystal's structure and ground state.", "Another structure of this formula, one from the Materials Project in space group Pnma, lies 22 meV per atom below the crystal."]}, "run_times": {"this_property": ["Our DFT code, r²SCAN single point with density of states (6 atoms, 600 k-points, 3,971-point k-mesh for the density of states): 24 s on 16 vCPUs (AMD EPYC)."]}}